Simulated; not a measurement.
{"formula": "BaFeN2", "space_group": "Cmce", "property": "a calculation that gave no result", "of": {"calculation": "magnetocrystalline anisotropy", "settings": {"functional": "r2SCAN", "self-consistent": false}}, "method": {"name": "magnetocrystalline anisotropy, for the crystal as relaxed in r²SCAN", "program": "dft"}, "notes": ["The remaining notes are on the crystal's structure and ground state.", "r²SCAN can choose the wrong magnetic order, or give one to a crystal that really has none."], "caution": "The crystal's structure or ground state is in some doubt; see the notes after the results.", "structure": {"cell": {"a": 5.784, "b": 11.34, "c": 7.709}, "sites": [["Ba", "8f", 0, 0.1609, 0.0619], ["Fe", "8f", 0, 0.0508, 0.6353], ["N", "8e", 0.25, 0.4002, 0.25], ["N", "8f", 0, 0.1092, 0.4111]], "relaxed_in": "r²SCAN", "starting_structure": "a calculated one, made by putting other elements into a structure from the Materials Project or the Crystallography Open Database and relaxing it with the learned potential PET-OMat"}, "ground_state": {"method": "r²SCAN", "program": "dft", "energy_above_hull_meV_per_atom": 0, "magnetic_order": "antiferromagnetic"}, "notes_on_the_results": {"notes": ["The anisotropy is not settled, since the spins' response to spin–orbit coupling comes out unstable. An unstable response may be the method's fault, or the calculated collinear order may be no minimum.", "The remaining notes are on the crystal's structure and ground state.", "Learned potentials relaxed some other structures of this formula and put them higher, and DFT didn't calculate them, so one may still be lower.", "In its magnetic order, a distortion shifts atoms by up to 0.06 Å, which is averaged out in the structure that is given.", "Without a U, the gap in r²SCAN of a compound with moments on an open d shell can be several times too narrow."]}, "run_times": {"this_calculation": ["r²SCAN single point with force-theorem magnetic anisotropy, stopped by an error, 3 runs (16 atoms, 90 k-points, spin-polarised): 71 s to 2.1 min each on 16 vCPUs (AMD EPYC), summing to 4.7 min."]}}